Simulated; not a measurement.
{"formula": "Ca6Cu2Si7", "space_group": "C2/m", "property": "optical response and colour of a metal", "method": {"name": "r²SCAN", "program": "dft", "known_error": "In our tests on 21 metals, its reflectance near 633 nm missed the measured one by 4 percentage points in the median, but by 19 to 28 in copper, TiN and AuAl₂, and in an earlier test by 38 in VN."}, "notes": ["The spectrum is that of independent particles, without local fields or spin–orbit coupling. The free electrons' damping isn't calculated, but taken as 0.1 eV. The transitions between bands are smeared by 0.1 eV, and their lifetimes, which would smooth peaks and dips, are left out.", "A reflectance is a flat surface's at normal incidence, and the colour is that of its mirror reflection in daylight. They and ε are means over polarisations. The film is free-standing and has that mean ε, and the sunlight is AM1.5G. The sphere is far smaller than the wavelength, and a value for a range is a mean over photon energy.", "The lowest plasmon is taken as the first energy at which ε₁ rises through zero with an ε₂ under 2, or under 5 if that zero is sharp. The strongest peak of energy loss can lie far higher. Over 8 eV ε₁ often grazes zero, so the plasmon can be many eV wide, and another zero could have counted. Its energy hasn't been tested against measurement."], "structure": {"cell": {"a": 13.048, "b": 4.265, "c": 11.291, "beta": 91.58}, "sites": [["Ca", "4i", 0.1939, 0, 0.796], ["Ca", "4i", 0.3608, 0, 0.492], ["Ca", "4i", 0.4698, 0, 0.7971], ["Cu", "4i", 0.1658, 0, 0.1005], ["Si", "2a", 0, 0, 0], ["Si", "4i", 0, 0, 0.6071], ["Si", "4i", 0.1703, 0, 0.3201], ["Si", "4i", 0.3425, 0, 0.0167]], "relaxed_in": "r²SCAN", "starting_structure": "a guess, made by putting other elements into another crystal's structure, and relaxing or resizing it with learned potentials"}, "values": {"unscreened_plasma_energy_of_free_electrons_eV": 3.36, "least_unscreened_plasma_energy_over_polarisations_eV": 0.96, "polarisation_of_plasmon_and_onset": "in the direction in which the crystal conducts best", "lowest_plasmon_eV": 13.92, "interband_onset_eV": null, "reflectance_percent": {"450 nm": 48, "550 nm": 44, "633 nm": 42, "650 nm": 42}, "permittivity_at_633_nm": {"ε1": 6.6, "ε2": 13}, "interband_ε2": {"0.5 eV": 31, "0.75 eV": 16, "1 eV": 14, "1.25 eV": 12, "1.5 eV": 11, "2 eV": 13, "3 eV": 13, "5 eV": 7.0}, "colour_CIELAB": {"L*": 72, "a*": -1, "b*": -4, "C*": 4}, "sunlight_absorbed_by_an_opaque_piece_percent": 51, "daylight_through_a_10_nm_film_percent": 30, "width_of_hyperbolic_range_eV": 0.45, "absorption_of_a_small_sphere_in_water_um2_per_um3": {"400 to 700 nm": 15, "700 to 1350 nm": 8.1}, "mean_interband_ε2_from_800_to_2500_nm": 15}, "ground_state": {"method": "r²SCAN", "program": "dft", "energy_above_hull_meV_per_atom": 99, "magnetic_order": "none"}, "notes_on_the_results": {"notes": ["The free electrons' plasma energy is 3.36 eV (4.3 along b, 3.8 along a and 1.0 along c). The plasmon is given for light polarised in the direction in which the crystal conducts best. That polarisation's ε₁ first rises through zero at 1.48 eV, but with an ε₂ of 10 that is too damped to count as a plasmon. The lowest zero that is sharp, or has little loss, is the plasmon at 13.92 eV.", "Up to 8 eV, the mean ε₂ of the transitions between bands has a local peak of 16 at 2.5 eV. For light polarised in the direction in which the crystal conducts best, the ε₂ of the transitions between bands is already over 1 at 0.3 eV, the lowest energy that is looked at, so no onset is given. A clear window, in which it stays under 1 just above the plasmon, is looked for only where the plasmon lies under 5 eV.", "At 633 nm, depending on the polarisation, the reflectance runs from 41 to 43%, a contrast of 2 points.", "The absorption of a small sphere of it in water has no strong, clear peak between 0.5 and 5 eV, but rises to 74 μm² per μm³ by 5 eV. The sphere's plasmon needs ε₁ near −3.5 and a small ε₂.", "From 0.54 eV to 0.99 eV the crystal is hyperbolic: ε₁ is negative for one polarisation and positive for another, and in both larger in size than ε₂. The loss matters least at 0.76 eV, where ε is −30 + 13i along b and 17 + 13i along c. Its lower end is set by the positive ε₁, and just beyond it ε is 16 + 16i at 3° from c. Its upper end is set by the negative ε₁, and just beyond it ε is −9.5 + 10i along b."]}, "run_times": {"this_property": ["r²SCAN single point with independent-particle optics (15 atoms, 192 k-points, 185 bands, k·p interpolation between the k-points): 76 s on 16 vCPUs (Intel Xeon)."]}}